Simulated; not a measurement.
{"formula": "C2H8Cl2CuN4", "space_group": "C2/c", "property": "surface energy and band edges", "of": {"face": "(1 1 -1)", "termination": "3 N, with H2N at 0.45 Å beneath it as cut"}, "method": {"name": "r²SCAN+rVV10 on a slab, with HSE06 for the band edges that are marked so", "program": "dft", "known_error": "Magnets with a gap are untested, and on ten faces of other crystals ionisation energies were on average 0.8 eV too low in r²SCAN and 0.4 eV off in HSE06, and up to 1.7 and 1.1 too low."}, "notes": ["The slab was started in the crystal's magnetic order, and no other was tried at the face.", "The band edges are the crystal's own, and leave out the face's states in the gap.", "Layers, chains or molecules can stay where the learned potential left them, with forces under the limit, so the outer atoms' moves are unsure.", "The moments are sizes, for each element's outermost atoms, however deep those lie. Each is within a sphere whose radius is about 0.4 of its atom's shortest bond, so a change in that bond at the face changes the value by that alone.", "The cut isn't flat, but goes round some atoms.", "The cut breaks 2.0 Cu–N (2.01 Å) bonds per nm², for the two new faces together.", "The slab's atoms weren't shaken in DFT, so any distortion that orders the orbitals at the face may have been missed. In our tests with a U on six faces whose ions have a choice of orbitals, shaking lowered two surface energies, by 12 and 23%.", "The slab is bare and stoichiometric. A learned potential (PET-OMat) chose its cut and starting positions, from which r²SCAN+rVV10 relaxed it, with its middle held. A reconstruction may have been missed.", "The remaining notes are on the crystal's structure and ground state.", "r²SCAN makes azides too stable beside N₂. So an azide can seem stable though the real one would release energy by giving off N₂.", "r²SCAN binds monovalent Cu in halides too weakly against divalent Cu and the metal, by 0.3 to 0.5 eV for each Cu atom in our tests against measurement. So it makes the real CuCl, CuBr and CuI unstable, and halides with less Cu too stable.", "Without a U, the gap in r²SCAN+rVV10 of a compound with moments on an open d shell can be several times too narrow.", "r²SCAN+rVV10 can choose the wrong magnetic order, or give one to a crystal that really has none."], "structure": {"cell": {"a": 14.855, "b": 10.998, "c": 10.571, "beta": 120.42}, "sites": [["Cu", "8f", 0.0349, 0.1067, 0.4346], ["C", "8f", 0.1516, 0.4791, 0.8155], ["C", "8f", 0.235, 0.3637, 0.2401], ["N", "8f", 0.0425, 0.0746, 0.9604], ["N", "8f", 0.0827, 0.148, 0.9189], ["N", "8f", 0.1212, 0.2165, 0.8801], ["N", "8f", 0.1752, 0.3902, 0.3142], ["H", "8f", 0.1051, 0.469, 0.8678], ["H", "8f", 0.1088, 0.4455, 0.7033], ["H", "8f", 0.1063, 0.3419, 0.2621], ["H", "8f", 0.1871, 0.3881, 0.1249], ["H", "8f", 0.1938, 0.0822, 0.7096], ["H", "8f", 0.2248, 0.4299, 0.8777], ["H", "8f", 0.2159, 0.3598, 0.4208], ["H", "8f", 0.2538, 0.2674, 0.2516], ["Cl", "8f", 0.0385, 0.31, 0.4629], ["Cl", "8f", 0.1441, 0.1049, 0.3439]], "relaxed_in": "r²SCAN+rVV10", "starting_structure": "a measured one from the Crystallography Open Database", "slab": {"atoms": 204, "thickness_A": 22.5, "surface_cell": {"a": 9.24, "b": 10.85, "gamma": 98.5}}}, "values": {"surface_energy_J_per_m2": 0.21, "ionisation_energy_eV": 6.46, "electron_affinity_eV": 5.09, "ionisation_energy_hse06_eV": 7.36, "electron_affinity_hse06_eV": 4.29, "gap_at_face_eV": 0.97, "filled_surface_states_above_valence_top_eV": 0.24, "empty_surface_states_below_conduction_bottom_eV": 0.16, "tensile_surface_stress_averaged_over_directions_N_per_m": 0.1, "outer_atoms_move_out_from_slab_middle_A": {"N": {"least": -0.29, "greatest": 0.01}}, "moment_within_spheres_of_topmost_atoms_μB": {"Cu": 0.47}, "their_moment_within_spheres_in_the_crystal_μB": {"Cu": 0.56}}, "ground_state": {"method": "r²SCAN+rVV10", "program": "dft", "energy_above_hull_meV_per_atom": 278, "magnetic_order": "antiferromagnetic"}, "notes_on_the_results": {"notes": ["Another cut of this face gives 0.22 J/m².", "The remaining notes are on the crystal's structure and ground state.", "Its volume ends 6% smaller than in the measured structure from which it began. The calculation leaves out thermal and zero-point expansion."]}, "run_times": {"this_property": ["The learned potential PET-OMat, first guess at the structure, which DFT may not use (68 atoms): 28 s on 4 vCPUs (AMD EPYC).", "The learned potential PET-OMat, screening and relaxations of candidate slabs, 6 runs: from 10 s (at most 96 atoms) to 30 min (at most 200 atoms, 7 faces) on 16 vCPUs (AMD EPYC), summing to 54 min.", "r²SCAN+rVV10 relaxation in a fixed cell, 12 runs (spin-polarised, cell with vacuum): from 94 s (136 atoms, 4 k-points, 10 steps) to 6.7 min (204 atoms, 9 k-points, 8 steps) on 16 vCPUs, summing to 41 min.", "r²SCAN+rVV10 single point, 22 runs (spin-polarised): from 24 s (68 atoms, 3×3×3 k-mesh) to 8.1 min (204 atoms, 16 k-points, cell with vacuum) on 16 vCPUs, summing to 59 min.", "r²SCAN+rVV10 single point with band energies, 7 runs (spin-polarised): from 28 s (68 atoms, 12 k-points, bands at 1 k-point) to 11 min (204 atoms, 16 k-points, bands at 14 k-points, cell with vacuum) on 16 vCPUs, summing to 31 min.", "HSE06 single point with band energies (68 atoms, 12 k-points, bands at 2 k-points, spin-polarised): 78 s on 32 vCPUs (Intel Xeon).", "HSE06 single point, 6 runs (136 atoms, 4 k-points, spin-polarised, cell with vacuum): 5.0 to 19 min each on 16 vCPUs, summing to 69 min.", "Together these used 68 vCPU-hours.", "These runs were for 6 cuts of its faces together."]}}